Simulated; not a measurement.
{"formula": "CrTaO4", "space_group": "Pbcn", "property": "altermagnetism and spin splitting", "method": {"name": "r²SCAN+U (U = 1 eV on Cr)", "program": "dft", "known_error": "Its classing of a given order agreed with a second analysis for all 137 antiferromagnets in our tests, so it is as sure as the calculated order and structure."}, "notes": ["In the calculated order, spins are opposed in half of the Cr–Cr pairs at 3.73 Å and in all at 4.43 Å. The real crystal's pattern can be another.", "The values leave out spin–orbit coupling.", "The remaining notes are on the crystal's structure and ground state.", "In our tests on oxides, the gap in r²SCAN with a U missed measured ones by 0.5 eV on average, and was about as often too wide as too narrow.", "r²SCAN+U can choose the wrong magnetic order, or give one to a crystal that really has none."], "caution": "The crystal's structure or ground state is in some doubt; see the notes after the results.", "values": {"is_altermagnet": false, "largest_spin_moment_within_a_sphere_μB": 2.46, "best_other_order_less_best_altermagnet_meV_per_magnetic_atom": -5.6}, "structure": {"cell": {"a": 4.427, "b": 11.788, "c": 4.963}, "sites": [["Cr", "4c", 0, 0.1782, 0.25], ["Ta", "4c", 0, 0.4233, 0.25], ["O", "8d", 0.2355, 0.3088, 0.0805], ["O", "8d", 0.2428, 0.4436, 0.5828]], "relaxed_in": "r²SCAN+U (U = 1 eV on Cr)", "starting_structure": "a calculated one from the Materials Project"}, "ground_state": {"method": "r²SCAN+U", "program": "dft", "energy_above_hull_meV_per_atom": 83, "magnetic_order": "antiferromagnetic"}, "notes_on_the_results": {"notes": ["It isn't an altermagnet, since a translation takes one spin's atoms to the other's, which makes the two spins' bands the same at every k-point. Of the orders that were searched, the best altermagnet lies 5.6 meV per Cr higher. That compares the best order of each sort on the structure and k-points of the search's rougher runs, and so leaves out what each gains by relaxing.", "The remaining notes are on the crystal's structure and ground state.", "The crystal lies 83 meV per atom above another structure of this formula, one from the Materials Project in space group I4_1md."]}}